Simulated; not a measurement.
{"formula": "K4CdAs2", "space_group": "R-3m", "property": "band gap", "method": {"name": "HSE06, without phonons or spin–orbit coupling, but for the values that name the coupling", "program": "dft", "known_error": "In our tests on 150 semiconductors to which it gave 1 to 4 eV, HSE06 missed the measured gap by 0.3 eV on average, and was up to about 1 eV too narrow in ionic ones."}, "notes": ["Coordinates of k are in the reciprocal axes of the conventional cell."], "structure": {"cell": {"a": 5.74, "c": 27.667}, "sites": [["K", "6c", 0, 0, 0.208], ["K", "6c", 0, 0, 0.391], ["Cd", "3a", 0, 0, 0], ["As", "6c", 0, 0, 0.0895]], "relaxed_in": "r²SCAN+rVV10", "starting_structure": "a measured one from the Crystallography Open Database"}, "values": {"band_gap_eV": 1.28, "gap_type": "indirect", "valence_top_at": "zone-boundary point k = (0, 0.5, 1)", "conduction_bottom_at": "Γ", "least_direct_gap_eV": 1.38, "least_direct_gap_at": "Γ", "band_gap_with_spin_orbit_eV": 1.28}, "ground_state": {"method": "r²SCAN+rVV10", "program": "dft", "energy_above_hull_meV_per_atom": 0, "band_gap_eV": 0.96, "magnetic_order": "none"}, "notes_on_the_results": {"notes": ["Spin–orbit coupling doesn't change the gap in r²SCAN on this structure, and so is taken not to change HSE06's."]}, "run_times": {"this_property": ["HSE06 single point with band energies (7 atoms, 64 k-points, bands at 2 k-points): 19 s on 16 vCPUs (AMD EPYC).", "r²SCAN single point, 2 runs (7 atoms): 4 s (32 k-points) and 9 s (196 k-points) on 4 vCPUs (AMD EPYC).", "r²SCAN single point with band energies, 2 runs (7 atoms, 32 k-points): 7 s (bands at 19 k-points) and 9 s (bands at 40 k-points) on 4 vCPUs (AMD EPYC).", "r²SCAN+SOC single point with band energies (7 atoms, 32 k-points, with a search for the band edges over many further k-points): 12 s on 16 vCPUs (AMD EPYC).", "Together these used 10 vCPU-minutes.", "Of these, the runs added for a study of the band edges with spin–orbit coupling (methods run: r²SCAN, r²SCAN+SOC) used 5.1 vCPU-minutes.", "A calculation may also rest on runs that weren't added for it."]}}